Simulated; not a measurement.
{"formula": "ZrSnS3", "space_group": "Pnma", "property": "the electronic and static permittivities, Born charges and optical vibrations at Γ", "method": {"name": "the dielectric response, starting from the crystal as relaxed in BLYP", "program": "our DFT code", "run_in": "BLYP", "as_run": ["Our DFT code calculated the response to a field and the vibrations at Γ by perturbation theory in BLYP, for the relaxed crystal."], "by_quantity": ["birefringence: BLYP, of the electrons alone, at long wavelengths; in size", "refractive index: BLYP, of the electrons alone, at long wavelengths"], "in_general": "Perturbation theory gives the electronic permittivity and, except in most magnets, the Born charges. Where it can't take the ground state's functional, another stands in. Harmonic vibrations give the ions' part. Against measurements, r²SCAN's electronic permittivity was typically 5% off (HSE06's 2%), at worst 31% high or 66% low, and the top frequency 3%. Across 120 crystals, r²SCAN's static permittivity was typically 4% off below 20, and 21% above. Our DFT code gives the electrons' response and force constants. A repeat uses VASP. Our own scripts take slopes where runs give only forces or Berry phases, impose symmetry and sum rules, find the modes, and apply Gonze and Lee's formulas.", "caveats": ["In our tests r²SCAN's ε∞ was 7% above measurement in GaAs, but 29% in Cu₂O, whose band edge has d states."]}, "notes": ["Our DFT code calculated the response to a field and the vibrations at Γ by perturbation theory in BLYP, for the relaxed crystal."], "caution": "Some of these results are doubtful; see the notes after them.", "values": {"electronic_permittivity": 5.56, "static_permittivity": null, "refractive_index": 2.359, "birefringence": 0.635, "lowest_optical_vibration_at_Γ_in_cm⁻¹": 11, "highest_vibration_at_Γ_without_the_longitudinal_shift_in_cm⁻¹": 304, "highest_vibration_at_Γ_with_the_longitudinal_shift_in_cm⁻¹": 309}, "structure": {"cell": {"a": 11.009, "b": 3.823, "c": 15.795}, "sites": [["Zr", "4c", 0.1258, 0.25, 0.059], ["Sn", "4c", 0.147, 0.25, 0.6879], ["S", "4c", 0.0323, 0.25, 0.907], ["S", "4c", 0.2217, 0.25, 0.5249], ["S", "4c", 0.1935, 0.25, 0.2177]], "relaxed_in": "BLYP", "starting_structure": "a measured one from the Crystallography Open Database"}, "notes_on_the_results": {"notes": ["Electronic permittivity ε∞, with the ions held: 4.41 along a, 7.48 along b and 4.80 along c, with a mean of 5.56. Well below the gap and above the vibrations, the mean gives a refractive index of 2.359, and the birefringence is 0.635. In BLYP, whose gaps are usually too narrow, the least direct gap is only 1.41 eV, so the index and the figures that follow from it may be too large. In our tests r²SCAN's ε∞ was 7% above measurement in GaAs, but 29% in Cu₂O, whose band edge has d states.", "Born charges in e, as means over directions: Zr +4.38 (principal values +1.68, +4.17 and +7.30), Sn +1.92 (principal values +0.76, +2.45 and +2.54), S1 −2.43 (principal values −3.52, −2.32 and −1.46), S2 −2.12 (principal values −3.74, −1.77 and −0.84), S3 −1.74 (principal values −2.57, −1.92 and −0.74).", "The static permittivity is too unsure to count as a result. A polar vibration, at 13 cm⁻¹, is too near zero to tell whether the crystal would distort, since for such a vibration a real frequency under 20 cm⁻¹ can't be told from an imaginary one. As calculated, the static permittivity would be 9.92 along a, 46.4 along b and 14.2 along c, with a mean of 23.5. The polar vibrations' mean frequency, weighted by what each adds and taken over inverse squares, is only roughly 31 cm⁻¹.", "Optical vibrations at Γ, without the longitudinal shift, run from 11 to 304 cm⁻¹, and number 57. The lowest one's kinetic energy is 38% Sn, 31% S and 31% Zr, and the highest one's 77% S and 20% Zr. With the field that a long polar wave brings, the highest frequency in any direction is 309 cm⁻¹."], "on_the_method": {"caveats": ["In BLYP, whose gaps are usually too narrow, the least direct gap is only 1.41 eV, so the index and the figures that follow from it may be too large.", "The static permittivity is too unsure to count as a result. A polar vibration, at 13 cm⁻¹, is too near zero to tell whether the crystal would distort, since for such a vibration a real frequency under 20 cm⁻¹ can't be told from an imaginary one.", "Its layers, chains or molecules are all but unbound in this functional, so its volume probably depends on where the relaxation stopped."]}}, "run_times": {"this_calculation": ["Our DFT code, BLYP DFPT Γ-point phonons, permittivity and Born charges with their ground state (20 atoms, 32 k-points, further k-points of its own for the field's response): 2.1 min on 16 vCPUs (AMD EPYC).", "Our DFT code, BLYP DFPT Γ-point phonons with their ground state (20 atoms, 168 k-points): 3.2 min on 16 vCPUs (AMD EPYC).", "Together these used 84 vCPU-minutes."]}}